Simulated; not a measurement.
{"formula": "Ho5Au2Sb", "space_group": "I4/mcm", "property": "Mössbauer parameters", "of": {"nucleus": "121Sb"}, "method": {"name": "r²SCAN", "program": "our DFT code", "known_error": "In our tests its isomer shifts missed 16 measured ones by 0.5 mm/s on average, and its quadrupole couplings missed 83 measured ones of various elements, three of them Sb's, by 10% in the median."}, "notes": ["The parameters are for atoms at rest. Velocities are for the γ ray of 37.13 keV. The coupling is eQVzz, for the ground level's tabulated quadrupole moment Q of −543 mb (Stone, IAEA, INDC(NDS)-0833, 2021).", "The isomer shift is against InSb, from the density at the nucleus by a straight line that is fitted to the measured shifts of 16 sites. In our tests that line put InSb itself at +0.47 mm/s, and not at zero. How well it ranks similar crystals hasn't been tested. Any hyperfine field from the 4f moments of Ho is left out.", "Spin–orbit coupling is left out, which can move the gradients at and beside Au and Sb. In our tests it moved some heavy elements' by next to nothing, and Bi's in Bi₂Se₃ by over half.", "The remaining notes are on the crystal's structure and ground state.", "Ho is calculated as trivalent, with its 4f electrons held in the core, so their moment and levels are left out. Its PAW file is pslibrary's, regenerated with an added f projector that was set by agreement with VASP.", "The ground state's values with spin–orbit coupling are our DFT code's without it, plus the changes that VASP finds in r²SCAN, since our DFT code can't add it with our PAW files that hold 4f electrons in the core."], "values": {"sites": {"Sb": {"isomer_shift_mm_per_s": 1.73, "quadrupole_coupling_mm_per_s": 2.44, "Vzz_1e21_V_per_m2": -5.56, "asymmetry": 0, "Vzz_axis": "along c (towards a neighbouring Ho)"}}}, "structure": {"cell": {"a": 8.001, "c": 12.876}, "sites": [["Ho", "4c", 0, 0, 0], ["Ho", "16l", 0.1553, 0.6553, 0.142], ["Au", "8h", 0.3627, 0.8627, 0], ["Sb", "4a", 0, 0, 0.25]], "relaxed_in": "r²SCAN", "starting_structure": "a calculated one from the Materials Project"}, "ground_state": {"method": "r²SCAN", "program": "our DFT code", "energy_above_hull_meV_per_atom": 10, "magnetic_order_without_4f_moments": "none"}, "notes_on_the_results": {"notes": ["By Löwdin's projections, Sb's valence shell holds 1.52 s and 3.92 p electrons, of which the p orbital along the axis of Vzz holds 1.32 electrons, and the two across it 1.30 each on average. These counts move charge from anions to cations, so they compare only between sites with like neighbours, and to about 0.03 electron. In our tests an imbalance of under 0.2 electron followed the gradient poorly. In a few test crystals an s electron was worth about −19 mm/s of shift, and a p electron +1."]}, "run_times": {"this_property": ["Our DFT code, r²SCAN single point with electric field gradients (16 atoms, 8×8×8 k-mesh): 24 s on 16 vCPUs (AMD EPYC).", "Our DFT code, r²SCAN single point with electric field gradients (16 atoms, 6×6×6 k-mesh): 41 s on 4 vCPUs (AMD EPYC).", "Our DFT code, r²SCAN single point (16 atoms, 6×6×6 k-mesh): 56 s on 4 vCPUs (AMD EPYC).", "Together these used 13 vCPU-minutes."]}}